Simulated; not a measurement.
{"material": "amorphous SiO₂/largely crystalline HfO₂ with an oxide layer of 75% In and 25% Ti", "family": "dipole layers between amorphous silica and largely crystalline hafnia", "design": {"dopant": "In", "codopant": "Ti", "share": 25}, "added_cations_1e14_per_cm2": {"In": 5.44, "Ti": 1.81}, "method": "Learned potentials made this structure. NEP89 quenched the two films, and PET-MAD relaxed them, and then, with every mass set to 25 u, melted the middle of the stack at 5000 K, held it at 3200 K for 4.5 ps, cooled it to 1400 K in 9 ps and then to 100 K, and relaxed it. r²SCAN at 500 eV (PAW, Γ point, dipole correction) then relaxed it for up to 12 steps, towards 0.12 eV/Å. Atoms tagged 0 stayed where the potentials put them, and those tagged 2 moved as one body. The undoped stacks' and crystalline oxides' values were calculated beforehand in the DFT code, with the same PAW files. A threshold shift is the vacuum step of a blank, which is the same stack with a layer of HfO₂, less this stack's.", "check_against_measurements": "This method missed its check: for six elements, differences between mean shifts were 0.32 V off, where 0.25 was allowed and predicting no change gives 0.44. That supports a large change's direction, and not its size. The other quantities are unchecked. No measured shift was compared for In. Measured with Ti alone, in other stacks: about +0.25 V for 1 nm of its oxide (Maeng et al., Applied Physics Letters 96, 082905, 2010).", "limits": "There is no silicon channel, gate metal or fixed charge, and the layer was put at the interface by hand. The potentials have no explicit long-range electrostatics. PET-MAD's energies favour large dipoles more than r²SCAN's do, so it probably exaggerates differences between layers. The slab's free faces can set its gap. The melt's height is fixed by an assumed volume for each oxide, which the added thickness mostly repeats.", "note": "This is one small glass. Its step scatters from glass to glass by 0.6 to 1.2 V, depending on the layer, so only the mean of many is a prediction. A state's shares are as the DFT code divides it among the atoms, and another division would give other shares.", "zero_of_the_shifts": "The blank only adds HfO₂ to HfO₂, which should shift nothing, yet its vacuum step lies 0.26 ± 0.05 V from that of the stack with no layer, for an unknown cause. So the zero of these shifts is unsure by about that much, and those from the blank were mostly more negative than the measured ones. This layer's mean shift is negative from the blank and positive from the stack with no layer, so the calculation doesn't show which way it moves a threshold.", "threshold_shift_of_all_cells_V": {"mean": -0.043, "standard_error": 0.065, "cells": 127, "mean_from_the_stack_with_no_layer": 0.22}, "r2SCAN": {"vacuum_step_hafnia_less_silica_eV": -1.077, "slab_gap_eV": 3.183, "highest_filled_state_shares": {"Si": 0.0, "O": 0.95, "Hf": 0.05, "In": 0.0, "Ti": 0.0}, "lowest_empty_state_shares": {"Si": 0.04, "O": 0.53, "Hf": 0.04, "In": 0.33, "Ti": 0.06}, "threshold_shift_V": -0.171, "largest_force_left_eV_per_angstrom": 0.098, "dopants": {"In": {"effective_coordination_number": 4.66, "oxygen_bond_angstrom": 2.1, "share_of_its_oxygens_on_Si": 0.6, "share_of_its_oxygens_on_Hf": 0.52}, "Ti": {"effective_coordination_number": 4.27, "oxygen_bond_angstrom": 1.865, "share_of_its_oxygens_on_Si": 0.1, "share_of_its_oxygens_on_Hf": 0.7}}, "Si_O_Si_bridges": 39, "oxygens_on_one_Si": 18, "O_O_bonds": 0}, "structure_from_the_learned_potentials": {"cell_angstrom": [10.5, 10.5, 29.0], "elements": "Si O O O O O O Si O Si O O Si O Si Si O O O O O O O Si O Si Si Si O Si O O Si O Si O O O Si Si O O O O O O Si Si O O O O O O Si Si O O O O O Si Si O O O O Si O Si O Si Hf O O Hf O O Hf Hf Hf O O Hf O O Hf O O O O O O Hf Hf O O Hf O O O O O O O O Hf O O Hf O O Hf Hf O O Hf O O O O O O Hf O Hf O O O Hf O O O Hf Hf Hf Hf O O O O O Hf Hf O O O O In O In O O O Ti In O Ti In In O O O O In", "tags": "111010101010111010011001010101100011111010010110000111001101001101000001211112221112221121212212111211121112221221221211222121111212212121212222111111111111111111111", "positions_angstrom": [[3.445, 2.712, 11.252], [2.258, 10.395, 11.959], [0.32, 6.506, 13.816], [4.388, 4.452, 6.108], [10.436, 9.64, 11.339], [7.135, 4.186, 6.041], [1.864, 3.126, 11.692], [8.097, 5.47, 6.417], [9.408, 3.658, 13.603], [2.338, 1.19, 5.853], [6.318, 1.045, 9.867], [5.652, 2.505, 7.486], [5.506, 7.447, 9.701], [8.204, 6.022, 13.542], [6.524, 6.014, 13.626], [0.326, 8.301, 8.478], [7.939, 9.656, 10.773], [5.387, 7.601, 8.086], [7.51, 8.94, 7.019], [5.516, 8.949, 10.321], [2.86, 5.656, 12.723], [2.685, 3.723, 7.821], [7.8, 0.941, 7.61], [1.032, 3.985, 10.477], [9.202, 10.196, 5.464], [6.428, 10.204, 10.82], [0.176, 9.542, 5.795], [9.361, 7.178, 13.391], [9.549, 5.746, 5.716], [2.44, 10.193, 13.587], [9.213, 7.434, 11.8], [5.148, 8.707, 5.824], [6.307, 1.23, 8.258], [0.181, 9.492, 7.41], [1.484, 9.165, 11.127], [4.176, 4.152, 11.042], [9.485, 8.13, 9.342], [4.231, 6.696, 10.393], [7.319, 5.209, 9.147], [5.132, 10.328, 6.08], [6.351, 4.503, 12.971], [1.743, 5.409, 5.88], [5.978, 4.854, 8.322], [2.005, 5.256, 10.186], [0.517, 6.892, 7.688], [3.277, 1.966, 9.792], [3.339, 5.563, 11.101], [0.481, 6.482, 6.114], [0.49, 7.967, 5.328], [2.345, 2.781, 5.395], [3.814, 0.568, 5.535], [6.908, 6.601, 9.932], [1.534, 8.809, 9.511], [10.312, 4.554, 11.344], [2.765, 4.144, 6.25], [6.256, 7.944, 6.756], [7.689, 4.048, 10.175], [5.9, 7.191, 12.76], [8.501, 5.274, 7.992], [6.09, 0.08, 12.341], [6.557, 0.323, 5.418], [7.849, 10.387, 6.348], [7.176, 9.096, 16.727], [3.627, 9.059, 13.824], [1.267, 0.123, 5.223], [0.875, 2.882, 9.313], [5.297, 0.058, 7.706], [2.272, 2.344, 8.566], [1.971, 1.234, 7.436], [5.749, 4.013, 6.932], [7.004, 6.656, 6.137], [9.212, 8.72, 10.816], [9.97, 2.173, 23.342], [2.306, 8.93, 18.021], [7.136, 4.05, 20.121], [0.823, 5.698, 19.656], [6.947, 0.296, 20.176], [3.572, 3.922, 23.768], [2.129, 7.421, 22.246], [4.72, 5.67, 23.334], [3.188, 7.23, 17.902], [6.198, 9.47, 17.951], [4.554, 3.648, 15.426], [9.968, 5.673, 23.35], [5.97, 5.671, 21.75], [6.012, 0.42, 23.716], [9.34, 0.74, 17.943], [9.779, 2.594, 16.935], [8.82, 7.424, 23.777], [2.045, 0.499, 20.087], [8.823, 0.429, 23.776], [4.584, 3.583, 19.732], [8.821, 3.921, 23.772], [4.718, 9.168, 23.34], [1.071, 9.208, 19.602], [0.719, 9.166, 21.765], [8.254, 10.349, 16.506], [8.36, 3.785, 18.058], [9.53, 5.19, 18.86], [0.763, 3.924, 23.715], [1.46, 3.758, 15.104], [6.274, 8.902, 15.463], [7.27, 7.308, 20.073], [3.247, 9.169, 21.952], [0.506, 0.206, 16.838], [6.38, 3.013, 17.742], [2.304, 7.353, 13.853], [8.499, 2.174, 21.953], [0.763, 0.423, 23.715], [7.385, 7.423, 22.243], [10.157, 7.506, 19.371], [3.571, 7.421, 23.767], [9.97, 9.172, 23.352], [5.637, 5.5, 19.595], [8.498, 9.175, 21.966], [3.244, 5.671, 21.951], [5.44, 9.537, 19.71], [0.726, 2.172, 21.759], [4.501, 5.407, 17.702], [8.362, 2.069, 19.055], [0.718, 5.676, 21.763], [3.25, 2.17, 21.958], [6.012, 3.928, 23.715], [6.246, 2.185, 19.616], [3.572, 0.419, 23.771], [2.96, 2.297, 19.438], [8.184, 7.918, 17.269], [7.196, 2.065, 14.452], [4.7, 7.478, 19.314], [7.386, 0.424, 22.248], [2.063, 7.327, 20.096], [8.497, 5.674, 21.962], [6.011, 7.417, 23.711], [5.977, 4.64, 16.472], [7.383, 3.924, 22.243], [1.264, 1.851, 15.916], [4.718, 2.171, 23.347], [6.05, 6.08, 15.137], [5.972, 2.177, 21.764], [2.424, 2.587, 17.504], [0.762, 7.423, 23.724], [5.972, 9.167, 21.758], [2.134, 3.921, 22.242], [2.135, 0.42, 22.244], [2.919, 6.741, 15.742], [4.575, 0.889, 19.402], [7.985, 4.165, 16.053], [7.06, 5.592, 18.106], [2.85, 4.589, 16.409], [1.94, 7.851, 11.907], [9.977, 9.893, 15.092], [8.918, 8.435, 14.254], [2.462, 0.972, 14.559], [1.832, 5.742, 17.935], [8.735, 2.719, 15.011], [5.4, 2.764, 13.735], [1.869, 3.923, 20.098], [8.492, 6.957, 18.783], [8.293, 4.331, 12.018], [0.879, 4.444, 13.273], [4.146, 1.928, 12.434], [1.245, 9.178, 14.18], [9.872, 10.114, 19.365], [10.111, 1.408, 14.652], [5.72, 9.045, 13.576]]}, "structure_after_r2SCAN": {"cell_angstrom": [10.5, 10.5, 29.0], "elements": "Si O O O O O O Si O Si O O Si O Si Si O O O O O O O Si O Si Si Si O Si O O Si O Si O O O Si Si O O O O O O Si Si O O O O O O Si Si O O O O O Si Si O O O O Si O Si O Si Hf O O Hf O O Hf Hf Hf O O Hf O O Hf O O O O O O Hf Hf O O Hf O O O O O O O O Hf O O Hf O O Hf Hf O O Hf O O O O O O Hf O Hf O O O Hf O O O Hf Hf Hf Hf O O O O O Hf Hf O O O O In O In O O O Ti In O Ti In In O O O O In", "tags": "111010101010111010011001010101100011111010010110000111001101001101000001211112221112221121212212111211121112221221221211222121111212212121212222111111111111111111111", "positions_angstrom": [[3.473, 2.657, 11.192], [2.363, 10.182, 11.947], [0.368, 6.252, 13.734], [4.388, 4.452, 6.108], [10.506, 9.512, 11.4], [7.135, 4.186, 6.041], [1.893, 3.073, 11.642], [8.097, 5.47, 6.417], [9.464, 3.295, 13.493], [2.338, 1.19, 5.853], [6.344, 0.979, 9.872], [5.652, 2.505, 7.486], [5.545, 7.386, 9.689], [8.273, 5.728, 13.405], [6.593, 5.696, 13.552], [0.326, 8.301, 8.478], [7.991, 9.648, 10.912], [5.387, 7.601, 8.086], [7.51, 8.94, 7.019], [5.598, 8.867, 10.359], [2.974, 5.497, 12.683], [2.685, 3.723, 7.821], [7.8, 0.941, 7.61], [1.045, 3.962, 10.453], [9.202, 10.196, 5.464], [6.459, 10.157, 10.847], [0.176, 9.542, 5.795], [9.406, 6.914, 13.311], [9.549, 5.746, 5.716], [2.537, 9.927, 13.56], [9.226, 7.326, 11.76], [5.148, 8.707, 5.824], [6.307, 1.23, 8.258], [0.181, 9.492, 7.41], [1.538, 8.995, 11.126], [4.211, 4.076, 10.922], [9.473, 8.18, 9.338], [4.268, 6.637, 10.356], [7.333, 5.16, 9.141], [5.132, 10.328, 6.08], [6.421, 4.172, 12.924], [1.743, 5.409, 5.88], [5.978, 4.854, 8.322], [2.021, 5.22, 10.165], [0.517, 6.892, 7.688], [3.281, 1.901, 9.748], [3.382, 5.49, 11.053], [0.481, 6.482, 6.114], [0.49, 7.967, 5.328], [2.345, 2.781, 5.395], [3.814, 0.568, 5.535], [6.948, 6.555, 9.917], [1.55, 8.741, 9.498], [10.32, 4.486, 11.328], [2.765, 4.144, 6.25], [6.256, 7.944, 6.756], [7.686, 3.936, 10.094], [5.962, 6.881, 12.692], [8.501, 5.274, 7.992], [6.05, -0.023, 12.379], [6.557, 0.323, 5.418], [7.849, 10.387, 6.348], [7.225, 8.708, 16.623], [3.709, 8.774, 13.764], [1.267, 0.123, 5.223], [0.869, 2.863, 9.289], [5.297, 0.058, 7.706], [2.272, 2.344, 8.566], [1.971, 1.234, 7.436], [5.749, 4.013, 6.932], [7.004, 6.656, 6.137], [9.243, 8.668, 10.855], [10.013, 1.743, 23.224], [2.406, 8.546, 17.946], [7.195, 3.625, 20.003], [0.879, 5.262, 19.54], [6.991, -0.137, 20.045], [3.615, 3.492, 23.651], [2.172, 6.991, 22.129], [4.763, 5.24, 23.217], [3.24, 6.825, 17.869], [6.197, 9.016, 17.824], [4.638, 3.301, 15.321], [10.011, 5.242, 23.233], [6.013, 5.241, 21.632], [6.055, -0.01, 23.599], [9.409, 0.342, 17.878], [9.861, 2.211, 16.877], [8.863, 6.994, 23.66], [2.088, 0.074, 19.976], [8.866, -0.001, 23.659], [4.644, 3.173, 19.622], [8.864, 3.491, 23.655], [4.762, 8.738, 23.223], [1.118, 8.788, 19.495], [0.762, 8.736, 21.648], [8.3, 9.974, 16.465], [8.43, 3.375, 17.972], [9.587, 4.78, 18.773], [0.806, 3.494, 23.598], [1.482, 3.426, 15.064], [6.355, 8.587, 15.324], [7.35, 6.87, 19.956], [3.29, 8.739, 21.835], [0.595, -0.161, 16.779], [6.451, 2.617, 17.619], [2.373, 7.096, 13.823], [8.542, 1.744, 21.836], [0.806, -0.008, 23.598], [7.428, 6.993, 22.126], [10.232, 7.089, 19.23], [3.615, 6.99, 23.65], [10.014, 8.742, 23.235], [5.706, 5.086, 19.492], [8.541, 8.745, 21.848], [3.287, 5.241, 21.834], [5.478, 9.126, 19.598], [0.769, 1.742, 21.642], [4.592, 5.033, 17.595], [8.401, 1.651, 18.961], [0.761, 5.245, 21.646], [3.294, 1.74, 21.841], [6.056, 3.497, 23.598], [6.294, 1.767, 19.488], [3.615, -0.011, 23.654], [3.024, 1.88, 19.361], [8.226, 7.516, 17.148], [7.286, 1.695, 14.4], [4.765, 7.053, 19.265], [7.429, -0.006, 22.131], [2.125, 6.895, 19.964], [8.54, 5.244, 21.845], [6.055, 6.987, 23.594], [6.074, 4.264, 16.365], [7.426, 3.494, 22.126], [1.347, 1.512, 15.885], [4.762, 1.741, 23.23], [6.175, 5.751, 15.078], [6.016, 1.747, 21.647], [2.503, 2.215, 17.441], [0.805, 6.993, 23.607], [6.016, 8.737, 21.641], [2.177, 3.49, 22.125], [2.178, -0.01, 22.127], [2.961, 6.397, 15.668], [4.622, 0.473, 19.28], [8.088, 3.8, 15.963], [7.136, 5.176, 18.005], [2.95, 4.23, 16.303], [1.969, 7.643, 11.85], [10.045, 9.575, 15.042], [8.967, 8.109, 14.26], [2.605, 0.684, 14.551], [1.899, 5.313, 17.835], [8.822, 2.36, 14.928], [5.5, 2.362, 13.655], [1.918, 3.5, 19.994], [8.558, 6.543, 18.658], [8.342, 4.025, 11.944], [0.885, 4.188, 13.275], [4.132, 1.814, 12.338], [1.327, 8.927, 14.136], [9.914, 9.686, 19.271], [10.209, 1.071, 14.586], [5.786, 8.758, 13.445]]}, "run_times": ["melt and quench of 2 cells with the learned potential PET-MAD, 64 runs (165 atoms): 2,012 to 5,506 s each on 4 vCPUs (AMD EPYC, Intel Xeon).", "r²SCAN relaxation, 127 runs (165 atoms): 102 to 1,129 s each on 16 vCPUs (AMD EPYC, Intel Xeon).", "HSE06 single point, 4 runs (165 atoms): 474 to 1,427 s each on 16 vCPUs (AMD EPYC, Intel Xeon)."]}